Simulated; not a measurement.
{"formula": "Ca2LaNi4Al2", "space_group": "C2/m", "property": "plasma frequency and Fermi velocity", "method": {"name": "r²SCAN", "program": "The DFT code and BoltzTraP2 26.3.1", "known_error": "In our tests on 28 metals, its plasma frequencies missed the measured ones by 13% in the median and were mostly too high, most of all in the magnets Fe and FeSn, at 1.7 and 2.6 times the measured."}, "notes": ["BoltzTraP2 interpolated the bands from 7281 irreducible k-points. The sums over the Fermi surface are at 300 K, without spin–orbit coupling. The plasma frequency is Drude's, unscreened. All electrons are taken to have one mean free path λ, which isn't calculated. Correlations that make electrons heavier are left out."], "structure": {"cell": {"a": 10.215, "b": 4.141, "c": 8.234, "beta": 100.09}, "sites": [["Ca", "4i", 0.3738, 0, 0.6117], ["La", "2a", 0, 0, 0], ["Ni", "4i", 0.0874, 0, 0.6448], ["Ni", "4i", 0.2597, 0, 0.9139], ["Al", "4i", 0.3229, 0, 0.2157]], "relaxed_in": "r²SCAN", "starting_structure": "a calculated one from the Open Quantum Materials Database"}, "values": {"plasma_frequency_eV": 3.55, "rms_fermi_velocity_1e5_m_per_s": 3.92, "resistivity_times_mean_free_path_1e-16_ohm_m2": 16.5, "lowest_plasma_frequency_eV": 2.61, "highest_plasma_frequency_eV": 4.52, "resistivity_times_mean_free_path_along_best_axis_1e-16_ohm_m2": 11.6, "resistivity_times_mean_free_path_along_worst_axis_1e-16_ohm_m2": 25.6}, "ground_state": {"method": "r²SCAN", "program": "dft", "energy_above_hull_meV_per_atom": 29, "magnetic_order": "none"}, "notes_on_the_results": {"notes": ["The plasma frequency is 4.52 eV along b, 3.24 at 13° from [101] and 2.61 along [10−1], with a root mean square of 3.55. On their own k-mesh, these sums have 0.60 states per eV and atom at the Fermi level.", "The resistivity times λ is 11.6 × 10⁻¹⁶ Ω m² along b, 17.6 at 10° from [101] and 25.6 at 2° from [10−1], with a harmonic mean of 16.5."]}, "run_times": {"this_property": ["r²SCAN single point with band energies, 15 runs (9 atoms, 288 k-points): from 7 s (bands at 134 k-points) to 30 s (bands at 1,213 k-points) on 16 vCPUs, summing to 5.5 min.", "BoltzTraP2, band interpolation and Boltzmann transport, 4 runs (9 atoms, 6 bands): from 3 s (349 irreducible k-points) to 30 s (2,664 irreducible k-points) on 4 vCPUs (Intel Xeon), summing to 43 s.", "BoltzTraP2, band interpolation and Boltzmann transport (9 atoms, 6 bands, 7,281 irreducible k-points): 2.2 min on 32 vCPUs (Intel Xeon).", "Together these used 2.7 vCPU-hours."]}}